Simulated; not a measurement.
{"film": "amorphous In–Ga–Zn oxide (In:Ga:Zn = 1:3:2)", "defect": "one added H", "method": "Plane-wave PAW DFT in VASP 6.6.1, with the potentials In_d, Ga_d_GW, Zn, O and H, at 450 eV, in a periodic amorphous cell of about 72 metal atoms, made self-consistent at the one k-point (¼, ¼, ¼). Each run begins with a rough one in PBEsol, which in a charged cell gives a BRMIX warning, as it starts from neutral atoms. Every run is a single point at a structure that r²SCAN relaxed in our DFT code, in a cell that a learned potential had quenched. A defect's structure is a minimum from a search about one site. It needn't be the lowest there, nor its charge the stable one. The cell has one defect for about 100 O, and a uniform background cancels any charge. Its O are matched to the perfect film's by the least movement, which also names any vacant site, and a distance from the defect is from the nearest of that site and its H. r²SCAN and LAK are meta-GGAs, and HSE06 is a screened hybrid. A shift is a core electron's binding energy, as XPS sees it, less its element's mean in the perfect cell. An initial-state shift has no hole, and is that of the depth of r²SCAN's 1s level, for the metals too. A shift with the hole comes from the cost in total energy of taking an electron from one atom's O 1s, In 3d, Ga 2p or Zn 2p shell and out of the cell, while the valence electrons relax, without spin, and the atoms and the other core electrons are held. That cost less the 1s level's depth is set against its mean over eight O, or two atoms of that metal, drawn at random from the perfect cell, and the difference is added to the initial-state shift. A defect's cell is aligned with the perfect one on the levels of the half of the atoms that lie furthest from the defect. The atoms described are any hydroxyl's O, the nearest metal to any H on metal and, where electrons are trapped, the nearby metal or pair of metals whose spheres gain most s electrons in r²SCAN. Beside an H, those must also match the metals that hold the electrons in our DFT code. If that leaves no O or no metal, the most changed one is added, which is that within 4 Å whose 1s level the defect moves most, up or down. In, Ga and Zn count as bonded to O within 2.65, 2.35 and 2.5 Å, and to H within 2.45, 2.2 and 2.25, and H to O within 1.3.", "film's_making": "The film is modelled by 8 cubic, periodic and stoichiometric cells of 168 atoms, with no surface and no hydrogen of their own. A learned potential cooled each from a melt, at 10 K/ps from 1,900 to 700 K, at no pressure. r²SCAN relaxed the cells to zero pressure, though a cube keeps a shear stress of about 1 GPa, and aged them: it put a vacancy (neutral, and +2) or a proton at each O, or a hydride beside each metal atom, relaxed, undid that and relaxed again, and kept any form that was over 0.04 eV lower with no O–O or metal–metal bond. A wider search can still find lower ones. A sputtered or ALD film isn't made so, and its structure may differ.", "known_errors": "An initial-state shift can have the wrong sign beside a defect: in our first 450 or so defects, r²SCAN's hole added 0.4 to 1.0 eV at a hydroxyl, and took 0.3 to 1.0 eV from a metal with trapped electrons, 0.2 ± 0.1 from a hydride's metal and 0.1 ± 0.2 from an O beside a vacancy. Beside a charged defect that was alone, with no free carriers, the shifts would be roughly 0.2 eV higher for each positive charge and lower for each negative one, which can be 100% of them, and that isn't added. The few drawn atoms leave the zero of the shifts with a hole unsure by about 0.04 eV, or 8% of a shift of 0.5 eV. In five defects' cells, a cutoff of 600 eV or four k-points moved r²SCAN's shifts by at most 0.01 eV, or 2% of their mean size. Between gases, such shifts were within about 5% of those of PySCF with all electrons, though each metal had only two or three gases. No larger cell was tried, and no second code has repeated a film.", "lab_check": "Against hydroxyls' measured O 1s shifts in eight crystalline hydroxides and oxyhydroxides, r²SCAN's were 14% (0.16 eV) off on average, mostly too small, which passes our bar of 25%. LAK's and HSE06's were 12% off. In amorphous InGaZnO₄, ZnGa₂O₄ and ZnAl₂O₄, seven separations of O 1s from a metal's line, less the same in that metal's own oxide, were 92% (0.23 eV) off in r²SCAN, which misses that bar, though the sources themselves scatter by 0.1 to 0.3 eV. The shifts of metal–metal bonds in GaSe and InSe had the right sign and were 33% too small, but are too few for a test. No shift at a vacancy or a hydride was checked.", "series": "XPS shifts: added H atoms in amorphous In–Ga–Zn oxide (In:Ga:Zn = 1:3:2)", "cell": {"name": "cell 1, site 116", "atoms_with_no_defect": "In12 Ga36 Zn24 O96", "side_Å": 12.82, "film's_density_g/cm³": 5.48}, "charge": "−1", "hydrogen_is": "a hydroxyl", "atoms_within_4_Å_of_the_defect_or_described_below,_by_their_numbers_in_this_cell,_xyz_in_Å": "H 168: 0.00 0.00 0.00; O 94: -0.37 -0.89 -0.10; O 91: 0.09 2.18 -0.36; Zn 59: 0.24 -1.18 -2.08; Zn 71: -1.44 1.85 0.81; Ga 38: -2.40 -0.83 0.16; O 117: -2.47 0.92 -0.75; O 137: 2.04 -0.46 -1.79; Zn 62: -0.11 -1.98 1.91; In 5: 2.20 2.14 0.13; O 158: 1.66 1.71 2.16; O 73: -2.10 -1.67 1.80; Ga 35: -0.16 1.63 2.81; O 116: 3.27 0.20 0.59; O 138: 1.74 -1.44 2.49; O 141: -0.87 -0.15 -3.29; Ga 15: 2.55 0.14 2.32; O 151: -2.69 -2.07 -1.16; Ga 21: 3.37 -1.09 -0.76; Ga 18: 0.29 3.07 -1.94; O 106: 0.74 -3.02 -2.26; O 96: 2.13 2.52 -2.03; In 8: -2.39 1.15 -2.86; O 83: 0.76 -3.64 1.30", "about_this_form": ["Its H is bonded as at charge +1, and metals nearby trap the two further electrons. Except in Ga-rich films with no In, such forms nearly always lie over their site's form at +1 in HSE06, even with the Fermi level at the conduction edge.", "The film doesn't go back once this defect is undone, so its changes include a lasting rearrangement."], "atoms": [{"line": "O 1s of atom 94", "is": "a hydroxyl's O", "neighbours_(and_how_many_O_each_metal_has)": "Ga at 2.05 Å (5 O), Zn at 2.09 Å (4 O), Zn at 2.30 Å (5 O); H at 0.971 Å", "from_the_defect_Å": 0.97, "in_the_perfect_film": "Ga at 1.83 Å (4 O), Ga at 1.95 Å (5 O), Zn at 2.00 Å (4 O)", "moved_from_there_Å": 2.25, "initial-state_shift_in_r²SCAN_eV": 0.49, "of_which_the_change_from_the_perfect_film_eV": 0.71, "shift_with_the_hole_eV": {"r²SCAN": 1.03, "LAK": 1.14, "HSE06": 1.02}}, {"line": "Ga 2p of atom 35", "is": "a metal with a share of the trapped electrons", "neighbours": "O at 1.89, 1.92 and 1.94 Å; nearest metal Zn at 2.38 Å", "from_the_defect_Å": 3.25, "in_the_perfect_film": "O at 1.83, 1.84, 1.88 and 1.88 Å; nearest metal Zn at 2.85 Å", "moved_from_there_Å": 0.19, "s_electrons_gained_in_r²SCAN": 0.16, "initial-state_shift_in_r²SCAN_eV": -0.34, "of_which_the_change_from_the_perfect_film_eV": -0.47, "shift_with_the_hole_eV": {"r²SCAN": -0.83, "LAK": -0.85, "HSE06": -0.91}}, {"line": "Zn 2p of atom 71", "is": "a metal with a share of the trapped electrons", "neighbours": "O at 1.95, 2.08 and 2.08 Å; nearest metal Ga at 2.38 Å", "from_the_defect_Å": 2.48, "in_the_perfect_film": "O at 1.85, 1.99, 2.00 and 2.05 Å; nearest metal Ga at 2.80 Å", "moved_from_there_Å": 0.47, "s_electrons_gained_in_r²SCAN": 0.07, "initial-state_shift_in_r²SCAN_eV": 0.81, "of_which_the_change_from_the_perfect_film_eV": 0.44, "shift_with_the_hole_eV": {"r²SCAN": 0.16, "LAK": 0.12, "HSE06": 0.09}}], "other_atoms_within_4_Å": {"columns": "the atom (and its neighbours), its distance from the defect in Å, its initial-state shift in r²SCAN, and the change in that from the perfect film, in eV", "rows": ["O 91 (InGaZn) 2.21 -0.34 -0.07", "Zn 59 (4 O) 2.40 -0.46 -0.34", "Ga 38 (5 O) 2.55 -0.13 -0.23", "O 117 (InGa2Zn) 2.74 0.32 0.11", "O 137 (InGaZn) 2.75 -0.42 -0.16", "Zn 62 (5 O, was 4 O) 2.76 -0.25 -0.42", "In 5 (6 O) 3.07 -0.02 -0.16", "O 158 (InGa2) 3.21 -0.30 -0.23", "O 73 (Ga2Zn) 3.23 -0.34 -0.07", "O 116 (InGa3) 3.33 0.12 -0.02", "O 138 (GaZn2) 3.36 -0.20 -0.07", "O 141 (InGaZn) 3.40 -0.21 -0.08", "Ga 15 (4 O) 3.45 -0.15 -0.09", "O 151 (Ga2Zn) 3.59 -0.32 -0.54", "Ga 21 (4 O) 3.63 0.05 -0.10", "Ga 18 (4 O) 3.65 -0.11 -0.06", "O 106 (InZn2) 3.84 -0.45 -0.08", "O 96 (In2Ga, was In3Ga) 3.88 0.08 -0.12", "In 8 (5 O) 3.90 -0.07 0.04", "O 83 (In2Zn2) 3.94 -0.02 -0.09"]}, "initial-state_shifts_in_r²SCAN_of_the_cell's_95_O_other_than_a_hydroxyl's": {"mean_change_from_the_perfect_film_of_the_12_within_4_Å_eV": -0.12, "greatest_eV": {"here": 0.76, "at_the_same_sites_in_the_perfect_film": 0.79}, "number_over_+0.8_eV": {"here": 0, "at_the_same_sites_in_the_perfect_film": 0}}, "rough_addition_to_the_shifts_beside_the_defect_if_it_were_alone,_with_no_background_or_free_carriers,_as_a_point_charge_in_the_film's_calculated_static_permittivity_eV": -0.23, "mean_seconds_for_one_hole_on_16_vCPUs,_with_the_last_two_starting_from_r²SCAN's_orbitals": {"the start in PBEsol": 298, "r²SCAN": 526, "LAK": 523, "HSE06": 3286}, "run_times": ["r²SCAN ground state, with core levels and field gradients, in VASP, 2 runs (168 to 169 atoms): 764 to 867 s each on 16 vCPUs (AMD EPYC).", "single points with a core hole in r²SCAN, then LAK, then HSE06, in VASP, 3 runs (169 atoms): 4,078 to 5,407 s each on 16 vCPUs (AMD EPYC, Intel Xeon).", "LAK ground state, with core levels and field gradients, in VASP (169 atoms): 556 s on 16 vCPUs (Intel Xeon).", "HSE06 ground state, with core levels and field gradients, in VASP (169 atoms): 3,118 s on 16 vCPUs (AMD EPYC)."]}